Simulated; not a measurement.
{"formula": "HfNiPb", "space_group": "F-43m", "property": "spin–orbit splittings at the band edges", "method": {"name": "r²SCAN with spin–orbit coupling", "program": "dft", "known_error": "In our tests on 11 semiconductors with no atom heavier than tellurium, r²SCAN's split-off energies were typically 5% under the measured ones (in Carrier and Wei, arXiv:cond-mat/0403409), while its gaps are usually too narrow, and its spin splittings have had only one test against measurement (Sakano et al., arXiv:1205.3005)."}, "notes": ["The bands, and so the gap, were made self-consistent with spin–orbit coupling, with no atom moved.", "The ground state's gap with the coupling is from another run, whose band edges were sought in another way.", "Coordinates of k are in the reciprocal axes of the conventional cell.", "The remaining notes are on the crystal's structure and ground state.", "Without spin–orbit coupling, the gap in r²SCAN of a compound of Pb, Bi or Po can be far wider than the real one, as it is in PbTe and Bi₂Te₃."], "values": {"r²SCAN_gap_without_the_coupling_eV": 0.35, "r²SCAN_gap_with_the_coupling_eV": 0.32, "valence_top_at": "near k = (0.06, 0.06, 0)", "conduction_bottom_at": "near k = (0.99, 0.01, 0.01)", "valence_split_off_energy_eV": 0.031, "valence_spin_splitting_meV": 37, "valence_spin_splitting_coefficient_α_eV_Å": "under 0.05", "conduction_spin_splitting_meV": 14, "conduction_spin_splitting_coefficient_α_eV_Å": 0.34}, "structure": {"cell": {"a": 6.162}, "sites": [["Hf", "4a", 0, 0, 0], ["Ni", "4c", 0.25, 0.25, 0.25], ["Pb", "4b", 0.5, 0.5, 0.5]], "relaxed_in": "r²SCAN", "starting_structure": "a calculated one from the Alexandria database"}, "ground_state": {"method": "r²SCAN", "program": "dft", "energy_above_hull_meV_per_atom": 0, "magnetic_order": "none"}, "notes_on_the_results": {"notes": ["Without the coupling, the valence edge at Γ is a threefold level. With it, the edge there is twofold, counting spins, and a fourfold level lies 31 meV lower, which is the split-off energy. The coupling has the reverse of its sign in p orbitals, so papers often give this energy a minus sign.", "Without the coupling, the conduction edge isn't a threefold level that lies clear of the other bands, so it gets no split-off energy.", "Spins at the valence edge: the band's two branches lie 37 meV apart. The edge lies 0.080 Å⁻¹ from Γ, where time reversal makes them meet, and 22 meV higher than the band there. Near Γ they have no splitting that is linear in k, or one with a coefficient under 0.05 eV Å.", "Spins at the conduction edge: the band's two branches lie 14 meV apart. The edge lies 0.025 Å⁻¹ from X, where time reversal makes them meet, and 2.1 meV lower than the band there. Near X they part by 2αk, with a linear coefficient α of 0.34 eV Å across [1 0 0] and next to nothing along it. The spins turn the opposite way to k as k goes round the point, in Dresselhaus's pattern. Their component along any one axis makes up at most 50% of their squared length, with each direction of k weighted by its splitting squared. The points that are equivalent to it, or nearly, have other axes, and over them all the share is 33%. Rashba's pattern makes up 0% of the spins' squared length, with the same weights."]}, "run_times": {"this_property": ["r²SCAN+SOC single point with band energies (3 atoms, 6×6×6 k-mesh, with a search for the band edges over many further k-points): 12 s on 4 vCPUs (Intel Xeon)."]}}